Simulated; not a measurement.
{"formula": "PrNpO2I2", "space_group": "P4mm", "property": "refractive index and optical absorption", "method": {"name": "r²SCAN+rVV10 by independent particles, moved to HSE06's gap, without excitons, local fields, phonons or spin–orbit coupling", "program": "our DFT code", "known_error": "We have no test on magnets or with 4f electrons held in the core, and in our tests on 54 other crystals with direct gaps over 1.2 eV, it missed the refractive index measured below the gap by 3% on average."}, "notes": ["Spin–orbit coupling, which is left out, splits a partly filled f shell, and may change the gap and this spectrum markedly.", "The onsets share the error of HSE06's gap. We have no test on such magnets, and in our tests on four magnetic dioxides of actinides HSE06 missed the measured gap by 0.3 eV on average.", "The remaining notes are on the crystal's structure and ground state.", "Pr is calculated as trivalent, with its 4f electrons held in the core, so their moment and levels are left out. Its PAW file is pslibrary's, regenerated with an added f projector that was set by agreement with VASP.", "Pr's filled 4f level can really lie above the anions' bands, and narrow the gap greatly.", "A partly filled 5f shell has several states in r²SCAN, and a calculation can end in one that is up to 0.1 eV per atom above the lowest, with another gap and another ranking of the magnetic orders.", "The ground state's moments on neptunium are the spins alone, without the orbital moments that spin–orbit coupling brings. The real moments on neptunium, and their order, may be quite different, or they may vanish.", "r²SCAN puts the filled 5f levels of neptunium too high and the empty ones too low, so the real gap may be much wider than r²SCAN's, as it was by 1.5 to 2 eV in our tests of three dioxides.", "r²SCAN+rVV10 can choose the wrong magnetic order, or give one to a crystal that really has none."], "caution": "Some of these results are doubtful; see the notes after them.", "structure": {"cell": {"a": 4.07, "c": 9.168}, "sites": [["Pr", "1a", 0, 0, 0], ["Np", "1b", 0.5, 0.5, 0.2616], ["O", "2c", 0.5, 0, 0.1313], ["I", "1a", 0, 0, 0.4579], ["I", "1b", 0.5, 0.5, 0.7957]], "relaxed_in": "r²SCAN+rVV10", "starting_structure": "a calculated one from the Open Quantum Materials Database"}, "values": {"refractive_index_at_long_wavelengths": 2.11, "electronic_permittivity": 4.46, "refractive_index_at_589_nm": 2.17, "refractive_index_at_589_nm_by_polarisation": {"across c": 2.22, "along c": 2.08}, "birefringence_at_long_wavelengths": 0.124, "birefringence_at_589_nm": 0.146, "abbe_number": 23, "onset_of_direct_absorption_at_1_per_μm_eV": 3.15, "onset_above_band_gap_eV": 0.15, "onset_of_direct_absorption_at_10_per_μm_eV": 4.0, "direct_absorption_at_589_nm_per_μm": 0, "efficiency_of_an_ideal_solar_cell_0.5_μm_thick_by_direct_absorption_percent": 2.8}, "ground_state": {"method": "r²SCAN+rVV10", "program": "our DFT code", "energy_above_hull_meV_per_atom": 28, "magnetic_order_without_4f_moments": "antiferromagnetic"}, "notes_on_the_results": {"notes": ["Every transition is moved up by 1.70 eV, which makes the least direct gap 3.10 eV, as in HSE06. The band gap in HSE06 is 3.00 eV, and without phonons nothing is absorbed between the two.", "The transition across r²SCAN+rVV10's least direct gap is forbidden or nearly so: its Kane energy 2|p|²/m is under 0.01 eV. No transition at that point up to 3.0 eV higher has a mean Kane energy of 1 eV.", "The polarisations' onsets lie close together: their spread, from where one reaches 1 per μm to where all do, is 0.06 eV.", "Up to 10 eV, the mean ε₂, smoothed by 0.1 eV, has 5 peaks, of which the lowest in energy and the most prominent are 0.44 at 3.4 eV, 1.0 at 4.1 eV, 6.8 at 7.3 eV and 7.8 at 9.2 eV.", "Sunlight (AM1.5G) offers 1.9 mA/cm² above the band gap of 3.00 eV, of which a film 500 nm thick on a mirror, with no reflection at its front, absorbs 1.1 by direct transitions. With only the radiative loss of a perfect absorber with that gap, a film's efficiency would be 2.8%. That is as uncertain as the absorption near the edge.", "The shift exceeds the gap that it corrects, so the strength of the absorption near the edge is uncertain. Where that absorption is strong, the index is uncertain too, even at long wavelengths. In a magnet one shift for all transitions is crude, and those within an ion's own shell, which colour many such crystals, are missing. Its magnetic order, with its orbitals, has less symmetry than the given structure, and so adds to any difference between polarisations. Domains, or warmth, would average that part out. Local fields would lower the index and the absorption most for light polarised perpendicular to its layers. In our tests on four layered semiconductors, that index less the one within the layers was 0.2 to 0.6 too high, so a large birefringence may be half the real one, and a small one many times too small or of the wrong sign. With Np, spin–orbit coupling could lower the edge by anything from almost nothing to about 1.2 eV, and no value from this spectrum is corrected for that. If p, d or f levels of Np and I form a band edge, spin–orbit coupling mixes them, which can brighten a weak or forbidden transition, though not one that parity forbids. The 4f electrons of Pr are held in the core, so every transition from or to them is missing, and the real crystal can absorb light below these onsets. r²SCAN+rVV10 misplaces the f levels of Np, so the transitions from or to them are unreliable.", "The order of its spins splits polarisations that the given structure makes alike, so the spread of the onsets is unsure, and the birefringence may owe something to that order."]}, "run_times": {"this_property": ["Our DFT code, HSE06 single point with band energies, 2 runs (12 atoms, 32 k-points, bands at 2 k-points, spin-polarised): 7.3 to 42 min each on 16 vCPUs (Intel Xeon).", "Our DFT code, PBEsol+U single point, 3 runs (12 atoms, 9 k-points, spin-polarised): 15 to 74 s each on 4 vCPUs (Intel Xeon), summing to 1.9 min.", "Our DFT code, PBEsol+U search for the lowest filling of the orbitals (12 atoms, 9 k-points, spin-polarised, light settings): 3.0 min on 4 vCPUs (Intel Xeon).", "Our DFT code, r²SCAN+rVV10 single point with independent-particle optics, 2 runs (12 atoms, 147 k-points, spin-polarised): 51 s (1 k-point for the optics, 53 empty bands) and 11 min (90 empty bands, k·p interpolation between the k-points) on 16 vCPUs (Intel Xeon).", "Together these used 16 vCPU-hours."]}}